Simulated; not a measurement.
{"formula": "In2S3", "space_group": "P6_1", "property": "spontaneous polarisation and its reversal", "method": {"name": "r²SCAN+rVV10, by the Berry phase along a path from a relaxed non-polar structure, at 0 K", "program": "The DFT code, with our own scripts for that structure, the path, the branch and the barrier", "known_error": "In our tests on 22 ferroelectric phases, the polarisation at 0 K was typically 28% from the one measured at finite temperature and usually too high, by half or more in all five with barriers under 5 meV per atom. At worst it was 6.6 times the measured one in SrBi₂Ta₂O₉ and 3.5 times in Sn₂P₂S₆, or 1.9 and 2.3 times other published values, which we took up only after seeing those misses. No measurement tests the barrier or the field."}, "notes": ["The polarisation is the change from the reference, a non-polar structure halfway to the reversed crystal, on the one branch that the Berry phase follows over 7 points of a path from there to the crystal, which are interpolated and not relaxed. It is the charge that this route carries, and one that moves other atoms, or turns whole molecules, can give another size or the opposite sign.", "The reference was relaxed with its symmetry held, and is given with its own axes, origin and order of sites.", "The reference is the top of the path. Another route could be easier.", "The ideal field comes from the path's steepest slope of the energy against the polarisation, with the whole crystal turning over at once. Real crystals switch at far lower fields, by moving the walls between domains, if they don't break down first.", "Of six far references that were found, DFT was given only the two that a learned potential, PET-OMat, chose after relaxing each itself. No value here is the potential's.", "References were sought only in the crystal's primitive cell. An antipolar order that needs a larger cell wasn't tried, and could lie far lower, even below the crystal.", "The remaining notes are on the crystal's structure and ground state.", "The gap in r²SCAN+rVV10 is typically 20 to 30% too narrow, by our tests."], "caution": "Some of these results are doubtful; see the notes after them.", "structure": {"cell": {"a": 6.93, "c": 18.528}, "sites": [["In", "6a", -0.0058, 0.2975, 0], ["In", "6a", 0.0231, 0.3545, 0.3597], ["S", "6a", 0.0305, 0.3504, 0.4952], ["S", "6a", 0.0408, 0.3607, 0.1455], ["S", "6a", 0.0716, 0.7306, 0.3558]], "relaxed_in": "r²SCAN+rVV10", "starting_structure": "a guess, made by putting other elements into another crystal's structure, and relaxing or resizing it with learned potentials"}, "values": {"spontaneous_polarisation_μC_per_cm2": 22.4, "switching_barrier_upper_bound_meV_per_atom": 14.4, "polar_well_depth_upper_bound_meV_per_atom": 14.4, "ideal_switching_field_upper_bound_MV_per_cm": 6.4, "its_components_along_the_axes_μC_per_cm2": {"c": 22.4}, "quanta_between_branches_μC_per_cm2": {"c": 38.5}, "shifts_along_the_polarisation_Å": {"In1": 0.17, "In2": 0.36, "S1": 0.15, "S2": -0.37, "S3": 0.22}, "reference_band_gap_eV": 1.95, "reference_energy_above_the_crystal_meV_per_atom": 14.4, "reference_structure": {"space_group": "P6_122", "cell": {"a": 6.987, "c": 17.701}, "sites": [["In", "12c", 0.0184, 0.3357, 0.0082], ["S", "6a", 0.6502, 0, 0], ["S", "12c", 0.0506, 0.345, 0.155]]}}, "ground_state": {"method": "r²SCAN+rVV10", "program": "dft", "energy_above_hull_meV_per_atom": 42, "magnetic_order": "none"}, "notes_on_the_results": {"notes": ["The shifts of the crystal's sites run from the reference to the crystal, and are measured from the mean of the S atoms. The largest shift in any direction is 0.45 Å, of S.", "The path has a gap at every point that was calculated.", "The search went on to far references, which take a large shear, or a shift of over 1.2 Å for some atom or 0.56 Å as a root mean square. Their paths' values are printed only for comparison, since a real crystal may well not switch by so long a route.", "A far one, in space group P2_1/c, lies 54.5 meV per atom above the crystal. Its unrelaxed path's barrier is 223 meV per atom, and it carries 22.4 μC/cm².", "The remaining notes are on the crystal's structure and ground state.", "The crystal lies 42 meV per atom above another structure of this formula, a measured one (COD 4000813) in space group I4_1/amd."]}, "run_times": {"this_property": ["r²SCAN+rVV10 relaxation, 5 runs (30 atoms): from 22 s (32 k-points, 7 steps) to 86 s (16 k-points, 24 steps) on 16 vCPUs (AMD EPYC), summing to 3.3 min.", "r²SCAN+rVV10 single point, 3 runs (30 atoms): from 16 s (81 k-points) to 34 s (80 k-points) on 16 vCPUs (AMD EPYC), summing to 69 s.", "r²SCAN+rVV10 single point with band energies, 4 runs (30 atoms): from 11 s (32 k-points, bands at 3 k-points) to 35 s (40 k-points, bands at 99 k-points) on 16 vCPUs (AMD EPYC), summing to 92 s.", "r²SCAN+rVV10 single point with Berry-phase polarisation (30 atoms, 32 k-points): 31 s on 4 vCPUs (AMD EPYC).", "r²SCAN+rVV10 single point with Berry-phase polarisation, 17 runs (30 atoms): from 7 s (32 k-points) to 31 s (50 k-points) on 16 vCPUs (AMD EPYC), summing to 5.6 min.", "The learned potential PET-OMat, screening of polarisation-switching paths (30 atoms, 6 paths): 34 s on 4 vCPUs (Intel Xeon).", "Together these used 3.2 vCPU-hours."]}}